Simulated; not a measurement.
{"formula": "FeNiRh4In2", "space_group": "P4/mmm", "property": "Bader charges", "method": {"name": "r²SCAN, with Bader's analysis of the density", "program": "our DFT code", "known_error": "In our tests on over 100 crystals, our DFT code's and VASP's mean charges of an element differed by 0.01 e in the median, and by about 0.3 e at most, in perchlorates, where our DFT code's match a calculation with all the electrons."}, "notes": ["A Bader charge is not an oxidation state: in a salt it's usually smaller, and in an alloy it also counts how the atoms share the space.", "Our own script averages the atoms' charges, and gives any maximum of the density on a bond between two like atoms of a non-metal or metalloid to those atoms.", "Electrons between the atoms, as in an electride, count as an atom's unless the density has a maximum there.", "The remaining notes are on the crystal's structure and ground state.", "r²SCAN puts the magnetic metals Cr, Fe and Co too low in energy beside many of their compounds, so one that has been made can seem unstable, most of all where that element is among its competing phases.", "A non-collinear magnetic order, of which none was calculated, may be lower.", "r²SCAN can give a metal moments that are too large, or that the real one lacks, and can choose the wrong order."], "values": {"mean_charges_e": {"Fe": 0.73, "Ni": 0.23, "Rh": -0.59, "In": 0.69}, "mean_basin_volumes_Å3": {"Fe": 10.8, "Ni": 11.6, "Rh": 16.9, "In": 13.8}}, "structure": {"cell": {"a": 4.368, "c": 6.176}, "sites": [["Fe", "1a", 0, 0, 0], ["Ni", "1d", 0.5, 0.5, 0.5], ["Rh", "4i", 0, 0.5, 0.2488], ["In", "1b", 0, 0, 0.5], ["In", "1c", 0.5, 0.5, 0]], "relaxed_in": "r²SCAN", "starting_structure": "a calculated one from the Open Quantum Materials Database"}, "ground_state": {"method": "r²SCAN", "program": "our DFT code", "energy_above_hull_meV_per_atom": 37, "magnetic_order": "ferromagnetic"}, "run_times": {"this_property": ["Our DFT code, r²SCAN single point with Bader charges (8 atoms, 720 k-points, spin-polarised): 71 s on 4 vCPUs (AMD EPYC)."]}}